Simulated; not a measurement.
{"formula": "MnHfN2", "space_group": "I4_1/amd", "property": "magnetic moments under pressure", "method": {"name": "r²SCAN, from cells of slightly less and more volume with the shape and atoms relaxed, at 0 K", "program": "dft", "known_error": "In our tests of r²SCAN on three strongly magnetic metals, the net moment's fall with pressure was within 12% of the measured one in two of them, but three times too small in YFe₂, and in 29 crystals whose d ln m/d ln V was 1 or more, another meta-GGA found no magnetic order in half, and typically differed by a factor of two in the rest."}, "notes": ["The values leave out spin–orbit coupling.", "The remaining notes are on the crystal's structure and ground state.", "r²SCAN can give a metal moments that are too large, or that the real one lacks, and can choose the wrong order."], "caution": "The crystal's structure or ground state is in some doubt; see the notes after the results.", "structure": {"origin_choice": 2, "cell": {"a": 4.38, "c": 9.415}, "sites": [["Mn", "4a", 0, 0.75, 0.125], ["Hf", "4b", 0, 0.25, 0.375], ["N", "8e", 0, 0.25, 0.1388]], "relaxed_in": "r²SCAN", "starting_structure": "a calculated one from the Alexandria database"}, "values": {"log_moment_slope_with_log_volume": 0.36, "hydrostatic_bulk_modulus_GPa": 183}, "ground_state": {"method": "r²SCAN", "program": "dft", "energy_above_hull_meV_per_atom": 6, "magnetic_order": "ferromagnetic"}, "notes_on_the_results": {"notes": ["With 2% less and more volume (steps of 0.02 in ln V), and the shape and atoms relaxed, in the same magnetic order, the pressure changes by +3.95 and −3.38 GPa, which is a bulk modulus of 183 GPa. Each 1% of volume changes a by 0.19% and c by 0.62%.", "The integral of the spin density's size, which is 1.15 μB per atom, changes by −0.63% when squeezed and by +0.81% when stretched, so d ln m/d ln V is 0.36. The net moment changes by −0.032 and +0.047 μB per formula unit.", "The remaining notes are on the crystal's structure and ground state.", "The gap depends on the magnetic order: on the k-points of the final runs in r²SCAN, an order with opposed spins at +13.7 meV per Mn has a gap of about 0.5 eV, where the given order has none."]}, "run_times": {"this_property": ["r²SCAN relaxation in a fixed cell, 5 runs (8 atoms, 972 k-points, spin-polarised): from 17 s (2 steps) to 33 s (3 steps) on 16 vCPUs (Intel Xeon), summing to 1.9 min."]}}